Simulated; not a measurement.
{"formula": "CsGd2CuS4", "space_group": "Cmcm", "property": "Bader charges", "method": {"name": "r²SCAN+rVV10, with Bader's analysis of the density", "program": "our DFT code", "known_error": "In our tests on over 100 crystals, our DFT code's and VASP's mean charges of an element differed by 0.01 e in the median, and by about 0.3 e at most, in perchlorates, where our DFT code's match a calculation with all the electrons."}, "notes": ["Sites are numbered by element in the order of the structure's list, and are given only where an element's atoms differ by 0.05 e or more.", "A Bader charge is not an oxidation state: in a salt it's usually smaller, and in an alloy it also counts how the atoms share the space.", "Our own script averages the atoms' charges, and gives any maximum of the density on a bond between two like atoms of a non-metal or metalloid to those atoms.", "The remaining notes are on the crystal's structure and ground state.", "The gap in r²SCAN+rVV10 is typically 20 to 30% too narrow, by our tests.", "r²SCAN+rVV10 can choose the wrong magnetic order, or give one to a crystal that really has none."], "values": {"mean_charges_e": {"Cs": 0.78, "Gd": 1.91, "Cu": 0.46, "S": -1.27}, "charges_of_unlike_sites_e": {"S1": -1.38, "S2": -1.18, "S3": -1.26}, "mean_basin_volumes_Å3": {"Cs": 32.5, "Gd": 17.0, "Cu": 13.4, "S": 28.9}}, "structure": {"cell": {"a": 4.013, "b": 14.076, "c": 13.833}, "sites": [["Cs", "4c", 0, 0.1043, 0.25], ["Gd", "8f", 0, 0.3658, 0.0603], ["Cu", "4c", 0, 0.8308, 0.25], ["S", "4a", 0, 0, 0], ["S", "4c", 0, 0.4163, 0.25], ["S", "8f", 0, 0.2572, 0.6077]], "relaxed_in": "r²SCAN+rVV10", "starting_structure": "a calculated one, made by putting other elements into a structure from the Materials Project or the Crystallography Open Database and relaxing it with the learned potential PET-OMat"}, "ground_state": {"method": "r²SCAN+rVV10", "program": "our DFT code", "energy_above_hull_meV_per_atom": 0, "magnetic_order": "antiferromagnetic"}, "run_times": {"this_property": ["Our DFT code, r²SCAN+rVV10 single point with Bader charges (16 atoms, 96 k-points, spin-polarised): 46 s on 16 vCPUs (AMD EPYC)."]}}